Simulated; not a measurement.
{"material": "amorphous Ga₂O₃", "defect": "Si in place of Ga", "method": "These results are calculated by density functional theory, in the hybrid HSE06 unless a key names another functional. The film is modelled by 6 periodic cells, with no surface, which were chosen from 8 for a low energy and a wide gap. First the learned potential PET-MAD-S 1.6 quenched them from the melt at about 50 K/ps, with springs to keep hot anions from pairing. r²SCAN then aged each by keeping whichever of over 100 local disturbances lowered it, and r²SCAN+rVV10 relaxed it to zero stress. Plain r²SCAN then relaxed its atoms once more. Each site is a random Ga atom of a cell. The film only relaxes about the defect, and isn't melted or annealed with it, so an impurity that was there during growth may be bonded otherwise. Our plane-wave PAW DFT code relaxed each charge at fixed volume and spin, first in r²SCAN (500 eV) from distorted starts and from the neighbouring charges' structures, and then in HSE06 (450 eV) from the best of those, at the k-point (¼, ¼, ¼), with Γ too for the band edges. Spin–orbit coupling and zero-point motion are left out. Charged cells have Kumagai and Oba's correction, and vertical levels that of Gake et al., both in our own code, with the film's dielectric constants from perturbation theory in r²SCAN, at Γ in one to three of its cells.", "known_error": "In our tests, mostly on vacancies, H and main-group guests in oxides and nitrides, a site's thermodynamic level in HSE06 moved by 0.05 eV in VASP at the same structures (root mean square), by 0.2 in a cell four times as large, and by 0.2 with 60% more starts, which moved a mean of six sites by 0.1. Most hardly moved, and a few by 1 eV or more. Those starts moved HSE06's vertical levels by 0.4 eV, and formation energies in both HSE06 and r²SCAN by 0.2, apart from two sites in Si₃N₄. Where we compared them, HSE06's gaps of such cells lay from about 1.5 eV under measured ones (SiO₂ and AlN) to about 1 over (Nb₂O₅), so whether a level near an edge is in a real film's gap isn't settled.", "check_against_measurements": "In HSE06, eleven vertical levels in amorphous oxides were 0.9 eV from measured absorption, photoemission and detrapping energies (root mean square), which misses our bar of 0.6, though an absorption also has the attraction that these leave out. The error in a change was 1.2 eV, against 2.1 for predicting none. HSE06's thermodynamic levels in two silicate glasses failed against redox potentials in melts: under 80% of pairs were in order, and changes were worse than predicting none. A melt compensates each charge and these cells don't, and the errors follow the defect's charge, by about 1 eV for each unit.", "definitions": "A level is the Fermi level at which two relaxed charges are equal in energy, whatever barrier lies between them. A vertical level keeps the atoms of its first charge, and has no attraction between electron and hole. Each method's edges are its own highest filled and lowest empty levels of the same cell with nothing added. They can be tail states, and they and the film's own traps can lie on the miscoordinated atoms that a fast quench leaves. U is the level at which a charge gains an electron less that at which it loses one. It is given only at sites where every carrier is on or beside the defect, and the spin on the Si changes in both steps with no bond between anions made or broken, so its mean needn't be the difference of the mean levels. A carrier counts as spread if under about half of it lies in a sphere of 15 atoms' volume. So small a cell can't hold a shallow, hydrogen-like state. A state with no unpaired electron is spin-restricted. Each method has its own state of each charge, which is the lowest that it found, except that one with a spread carrier has to be 0.7 eV lower to count, and one with a carrier trapped elsewhere 0.5 eV. Charges that weren't tried can be lower, as the film itself can trap further carriers. A bond is any contact within 0.45 Å of the covalent radii's sum that no third atom bridges at over 80°. Formation energies have the Fermi level at the method's own valence edge, and exchange atoms with Si and α-Ga. They leave out what the glass itself gained, where undoing the defect shows a gain. If the Si held all the change, its formal valence would be the charge plus 3. An atom's spin or share is that in its Voronoi cell.", "charges_tried": ["+1", "0", "−1"], "site": "6 of 6", "place_angstrom": [4.79, 4.86, 0.23], "bonds_of_the_Ga_that_was_there_in_r2scan": "O at 1.80, O at 1.83, O at 1.85, O at 1.87 Å", "the_host_cells_atoms_by_number_of_bonds_in_r2scan": {"Ga": {"4": 22, "5": 18, "6": 2}, "O": {"2": 3, "3": 56, "4": 4}}, "structure_before_relaxing_made_from_the_r2scan_host": {"lattice_angstrom": [[10.767, -0.296, 0.068], [-0.297, 10.896, -0.041], [0.068, -0.041, 10.843]], "positions_angstrom": {"Ga1": [1.14, 9.29, 4.59], "Ga2": [8.13, 7.17, 9.25], "Ga3": [2.76, 0.01, 2.78], "Ga4": [1.93, 0.48, 8.75], "Ga5": [10.46, 2.01, 8.88], "Ga6": [9.62, 10.47, 2.36], "Ga7": [2.63, 6.65, 9.75], "Ga8": [4.43, 1.13, 6.6], "Ga9": [5.37, 4.27, 3.19], "Ga10": [-0.05, 8.77, 7.74], "Ga11": [5.37, 4.88, 6.39], "Ga12": [1.69, 6.55, 6.71], "Ga13": [8.33, 4.07, 7.97], "Ga14": [5.57, 1.28, 2.25], "Ga15": [6.08, 7.31, 3.98], "Ga16": [6.95, 11.04, 4.67], "Ga17": [4.02, 10.32, 0.0], "Ga18": [9.45, 6.31, 5.85], "Ga19": [8.25, 4.19, 0.0], "Ga20": [6.28, 8.05, 6.69], "Ga21": [5.65, 3.15, 8.64], "Ga22": [2.65, 7.14, 3.75], "Ga23": [8.39, 2.48, 2.87], "Ga24": [3.41, 2.12, 11.18], "Ga25": [9.33, 2.96, 5.45], "Ga26": [10.01, 5.32, 2.82], "Ga27": [4.48, 9.49, 4.92], "Ga28": [5.53, 7.92, 10.11], "Ga29": [7.33, 6.42, 1.52], "Ga30": [8.85, 9.33, 5.57], "Ga31": [0.51, 1.8, 3.92], "Ga32": [7.67, 0.89, 7.79], "Ga33": [1.18, 8.7, 1.13], "Ga34": [2.63, 3.78, 7.97], "Ga35": [0.85, 4.3, 10.81], "Ga36": [6.8, 9.46, 1.71], "Ga37": [7.45, 1.35, 10.71], "Ga38": [3.2, 9.1, 7.88], "Ga39": [9.34, 10.01, 10.29], "Ga40": [2.76, 3.79, 5.13], "Ga41": [2.18, 4.18, 2.38], "O42": [0.66, 10.89, 3.37], "O43": [6.39, 8.95, 4.95], "O44": [4.17, 9.08, 9.45], "O45": [4.62, 4.16, 4.86], "O46": [1.85, 3.05, 0.83], "O47": [8.11, 0.2, 9.44], "O48": [8.92, 5.49, 1.32], "O49": [6.5, -0.11, 2.95], "O50": [2.04, 2.83, 3.69], "O51": [9.03, 2.27, 7.66], "O52": [2.38, 5.37, 3.85], "O53": [0.07, 2.28, 5.57], "O54": [6.5, 7.65, 8.47], "O55": [3.31, 2.58, 6.48], "O56": [-0.04, 7.01, 7.15], "O57": [5.67, 0.92, 0.41], "O58": [4.03, 4.42, 1.88], "O59": [1.33, 8.23, 2.96], "O60": [5.92, 6.48, 5.75], "O61": [3.74, 1.43, 2.11], "O62": [6.7, 3.9, 7.17], "O63": [8.67, 10.06, 3.92], "O64": [8.17, 10.5, 0.97], "O65": [7.73, 10.59, 6.42], "O66": [5.39, 0.42, 5.21], "O67": [0.04, 0.58, 9.38], "O68": [8.01, 1.86, 4.66], "O69": [8.22, 2.55, 1.02], "O70": [10.43, 9.47, 0.98], "O71": [10.1, 3.4, 10.07], "O72": [6.35, 2.79, 2.83], "O73": [1.39, 9.46, 8.58], "O74": [2.65, 9.86, 1.26], "O75": [4.5, 3.23, 10.19], "O76": [6.45, 5.7, 3.11], "O77": [9.35, 8.56, 9.07], "O78": [8.32, 7.74, 6.36], "O79": [4.35, 6.46, 10.46], "O80": [1.32, 7.36, -0.02], "O81": [1.92, 4.76, 6.51], "O82": [9.19, 4.58, 6.39], "O83": [7.26, 7.95, 2.61], "O84": [0.71, 5.12, 1.68], "O85": [3.22, 0.03, 7.41], "O86": [4.56, 8.86, 6.66], "O87": [2.82, 10.2, 4.4], "O88": [4.4, 4.49, 7.96], "O89": [2.01, 4.9, 9.48], "O90": [1.53, 2.37, 8.52], "O91": [10.02, 1.42, 2.63], "O92": [5.3, 9.14, 0.75], "O93": [4.32, 7.93, 3.7], "O94": [5.84, 1.42, 7.87], "O95": [7.25, 7.6, 0.01], "O96": [9.37, 3.82, 3.69], "O97": [3.19, 0.66, 10.14], "O98": [7.31, 2.98, 9.57], "O99": [10.65, 9.31, 6.05], "O100": [2.78, 7.21, 8.01], "O101": [6.56, 5.01, 0.49], "O102": [8.53, 5.39, 9.23], "O103": [2.04, 7.79, 5.41], "O104": [9.96, 6.56, 4.15], "Si105": [4.79, 4.86, 0.23]}}, "gap_in_hse06_ev": 3.7, "gap_in_r2scan_ev": 2.48, "levels": [{"charges": "+1/0", "above_valence_edge_in_hse06_ev": null, "below_conduction_edge_in_hse06_ev": null, "notes_on_hse06": ["Here there is no value, as a carrier is spread over the cell at charge 0."]}, {"charges": "0/−1", "above_valence_edge_in_hse06_ev": null, "below_conduction_edge_in_hse06_ev": null, "notes_on_hse06": ["Here there is no value, as a carrier is spread over the cell at charge 0."]}, {"charges": "+1/−1", "above_valence_edge_in_hse06_ev": 4.23, "below_conduction_edge_in_hse06_ev": -0.54, "notes_on_hse06": ["Here it lies above the conduction edge, so charge −1 is at best metastable.", "Here a carrier lies mainly on the film's atoms beyond the defect's first neighbours at charge −1, in a trap that the film has anyway or that the defect made."]}], "states_in_hse06": [{"charge": "+1", "unpaired_electrons": 0, "lowest_of_the_charges_tried_at_fermi_levels": "throughout the gap", "formation_energy_in_r2scan_ev": -4.24, "correction_included_in_hse06_ev": 0.13, "bonds_of_the_added_Si": "O at 1.60, O at 1.65, O at 1.65, O at 1.66 Å", "unpaired_electrons_tried_in_either_method": [0], "starts": {"HSE06": 1, "r²SCAN": 6}, "largest_force_ev_per_angstrom": 0.005, "relaxed_positions_of_atoms_that_moved_over_0.15_angstrom": {"O44": [4.1, 8.95, 9.51], "O58": [4.12, 4.57, 1.79], "O75": [4.59, 3.42, 10.34], "O79": [4.41, 6.23, 10.48], "O80": [1.48, 7.32, 0.08]}}, {"charge": "0", "unpaired_electrons": 1, "carriers": "some spread over the cell", "bonds_of_the_added_Si": "O at 1.60, O at 1.65, O at 1.65, O at 1.66 Å", "atoms_with_most_spin": [{"atom": "Ga1", "spin": 0.02, "from_the_added_atom_angstrom": 7.2, "bonds": "O at 1.90, O at 1.92, O at 1.94, O at 1.96, O at 2.07 Å"}], "other_minima": [{"uncorrected_energy_over_this_in_hse06_ev": 0.85, "unpaired_electrons": 1, "carriers": "some trapped elsewhere in the film"}], "unpaired_electrons_tried_in_either_method": [1], "starts": {"HSE06": 3, "r²SCAN": 12}, "largest_force_ev_per_angstrom": 0.038, "relaxed_positions_of_atoms_that_moved_over_0.15_angstrom": {"O58": [4.12, 4.58, 1.79], "O75": [4.58, 3.43, 10.34], "O79": [4.41, 6.23, 10.48], "O80": [1.47, 7.32, 0.07]}}, {"charge": "−1", "unpaired_electrons": 0, "carriers": "some trapped elsewhere in the film", "correction_included_in_hse06_ev": 0.24, "bonds_of_the_added_Si": "O at 1.60, O at 1.61, O at 1.65, O at 1.66 Å", "shortest_new_or_shortened_unbridged_contacts_between_the_films_cations": ["Ga24–Ga34 at 2.42 Å"], "trapped_pairs": [{"what": "a pair of electrons", "mainly_on": [{"atom": "Ga24", "share": 0.24, "from_the_added_atom_angstrom": 3.2, "bonds": "O at 1.86, O at 1.86, O at 1.93, Ga at 2.42 Å"}, {"atom": "Ga34", "share": 0.18, "from_the_added_atom_angstrom": 4.3, "bonds": "O at 1.95, O at 1.96, O at 2.01, O at 2.06, Ga at 2.42 Å"}, {"atom": "O90", "share": 0.14, "from_the_added_atom_angstrom": 5.6, "bonds": "Ga at 1.81, Ga at 1.90, Ga at 2.01 Å"}]}], "other_minima": [{"uncorrected_energy_over_this_in_hse06_ev": 0.07, "unpaired_electrons": 0, "carriers": "some spread over the cell"}, {"uncorrected_energy_over_this_in_hse06_ev": 0.78, "unpaired_electrons": 2, "carriers": "some away from the defect"}], "unpaired_electrons_tried_in_either_method": [0, 2], "starts": {"HSE06": 3, "r²SCAN": 20}, "largest_force_ev_per_angstrom": 0.01, "relaxed_positions_of_atoms_that_moved_over_0.15_angstrom": {"Ga3": [2.8, 0.13, 2.96], "Ga5": [10.32, 1.89, 8.86], "Ga12": [1.74, 6.44, 6.82], "Ga17": [3.94, 10.46, 0.03], "Ga21": [5.65, 3.3, 8.53], "Ga24": [3.14, 2.59, 10.02], "Ga33": [1.3, 8.8, 1.25], "Ga34": [2.65, 3.46, 7.82], "Ga37": [7.32, 1.43, 10.65], "Ga41": [2.22, 4.19, 2.21], "O46": [2.01, 3.25, 0.58], "O50": [1.86, 2.97, 3.58], "O52": [2.49, 5.37, 3.68], "O55": [3.29, 2.5, 6.23], "O58": [4.17, 4.66, 1.74], "O61": [3.8, 1.57, 2.68], "O67": [-0.02, 0.55, 9.55], "O74": [2.69, 10.03, 1.39], "O75": [4.8, 3.54, 10.29], "O79": [4.45, 6.3, 10.46], "O80": [1.65, 7.42, 0.24], "O88": [4.4, 4.53, 7.78], "O89": [1.7, 5.1, 9.37], "O90": [1.19, 2.09, 8.04], "Si105": [4.92, 4.94, 0.3]}}]}